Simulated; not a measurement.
{"formula": "Ra2CuSi2O7", "space_group": "P-42_1m", "property": "altermagnetism and spin splitting", "method": {"name": "r²SCAN+U (U = 3 eV on Cu)", "program": "dft", "known_error": "Its classing of a given order agreed with a second analysis for all 137 antiferromagnets in our tests, and r²SCAN overstated the largest splitting by 40% in the one metal that we set against photoemission (Yang et al., arXiv:2405.12575)."}, "notes": ["These values belong to the calculated collinear order, which may well not be the real one, and another order would have others.", "The remaining notes are on the crystal's structure and ground state.", "Nearly all the compounds of Ra from which the hull is built are copies of like elements' compounds, so a missing competing phase is likelier than usual.", "In our tests on ten oxides and oxychlorides of divalent Cu, the gap in r²SCAN with a U missed measured ones by 0.4 eV on average, and was from 1.0 too narrow to 0.4 too wide.", "r²SCAN+U can choose the wrong magnetic order, or give one to a crystal that really has none."], "caution": "The crystal's structure or ground state is in some doubt; see the notes after the results.", "structure": {"cell": {"a": 8.407, "c": 5.444}, "sites": [["Ra", "4e", 0.1674, 0.6674, 0.491], ["Cu", "2a", 0, 0, 0], ["Si", "4e", 0.3664, 0.8664, 0.0215], ["O", "2c", 0, 0.5, 0.8792], ["O", "4e", 0.3659, 0.8659, 0.7271], ["O", "8f", 0.0778, 0.199, 0.8528]], "relaxed_in": "r²SCAN+U (U = 3 eV on Cu)", "starting_structure": "a guess, made by putting other elements into another crystal's structure, with its cell estimated from like compounds, by learned potentials and a fit to DFT's volumes"}, "values": {"is_altermagnet": true, "largest_spin_moment_within_a_sphere_μB": 0.72, "wave_type": "g", "mean_splitting_in_the_top_1_eV_of_filled_states_eV": 0.01, "mean_splitting_in_the_bottom_1_eV_of_empty_states_eV": 0.0, "largest_splitting_in_those_filled_states_eV": 0.06, "is_clearly_below_other_sorts_of_order": false, "best_other_order_less_best_altermagnet_meV_per_magnetic_atom": 0.0}, "ground_state": {"method": "r²SCAN+U", "program": "dft", "energy_above_hull_meV_per_atom": 18, "magnetic_order": "antiferromagnetic"}, "notes_on_the_results": {"notes": ["In the calculated order, spins are parallel out to 5.44 Å, and opposed in all of the Cu–Cu pairs at 5.94 Å and in all at 8.06 Å. The real crystal's pattern can be another.", "It is an altermagnet, of g-wave type. No translation or inversion takes one spin's atoms to the other's, but a twofold screw rotation does. So the two spins' bands are split, with a sign that changes across four surfaces through Γ. Of the orders that were searched, the best that isn't an altermagnet lies within 0.5 meV per Cu of it, which is too close to rank. That compares the best order of each sort on the structure and k-points of the search's rougher runs, and so leaves out what each gains by relaxing. An order that alternates from cell to cell is no altermagnet. For each of the 5 distinct ways to double the cell, the one that is most like this order was also run, with no atom moved from this order's own relaxed structure. The lowest of those, which alternates across the (001) planes, lies within 0.5 meV per Cu of it, which is too close to rank. The energy that is given for the best other order counts the lowest of the doubled cells too.", "The splittings leave out spin–orbit coupling, and are between each band and the same band of the other spin at its k-point. A mean splitting is over a mesh of 251 k-points that is skewed to keep off the planes where symmetry allows no splitting. The largest splitting found in the top 1 eV of the filled states is 0.060 eV, between −0.91 and −0.85 eV from the valence top, at a point near k = (0.42, 0.08, 0.5). Bands are paired in order of energy, which understates a splitting where they cross. Here k is in the reciprocal axes of the conventional cell.", "The remaining notes are on the crystal's structure and ground state.", "Another structure of this formula, one built by analogy with a form of Ba₂CuSi₂O₇, in space group C2/c, lies 8 meV per atom below the crystal."]}, "run_times": {"this_property": ["r²SCAN+U single point with band energies (24 atoms, 175 k-points, bands at 125 k-points, spin-polarised): 2.5 min on 16 vCPUs (Intel Xeon).", "r²SCAN+U single point, 6 runs (spin-polarised): from 69 s to 5.2 min (both of those: 48 atoms, 32 k-points) on 16 vCPUs (Intel Xeon), summing to 14 min.", "Together these used 4.5 vCPU-hours."]}}